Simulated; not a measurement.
{"formula": "Ni4N", "space_group": "Pm-3m", "property": "surface energy and work function", "of": {"face": "(1 1 0)", "terminations": ["Ni2N, with 2 Ni at 1.31 Å beneath it as cut", "2 Ni, with Ni2N at 1.31 Å beneath it as cut"]}, "method": {"name": "r²SCAN on a slab", "program": "dft"}, "notes": ["Those differ slightly, which adds to the error of any difference between the runs, and can by itself fail a check.", "The cut breaks 61.9 Ni–Ni (2.61 to 2.63 Å) and 10.3 Ni–N (1.85 Å) bonds per nm², for the two new faces together.", "The slab's two sides differ, so its energy and stress are their means, and any pair of numbers is in the order of the terminations.", "The slab is bare and stoichiometric. A learned potential (PET-OMat) chose its cut and starting positions, from which r²SCAN relaxed it, with its middle held.", "The remaining notes are on the crystal's structure and ground state.", "r²SCAN can give a metal moments that are too large, or that the real one lacks, and can choose the wrong order."], "caution": "Some of these results are doubtful; see the notes after them.", "values": {"mean_surface_energy_J_per_m2": null, "work_function_eV": null}, "structure": {"cell": {"a": 3.699}, "sites": [["Ni", "1a", 0, 0, 0], ["Ni", "3c", 0, 0.5, 0.5], ["N", "1b", 0.5, 0.5, 0.5]], "relaxed_in": "r²SCAN", "starting_structure": "a calculated one from the Alexandria database", "slab": {"atoms": 40, "thickness_A": 10.4, "surface_cell": {"a": 5.22, "b": 7.42, "gamma": 90.0}}}, "ground_state": {"method": "r²SCAN", "program": "dft", "energy_above_hull_meV_per_atom": 90, "magnetic_order": "ferrimagnetic", "kind_of_order_is_decided_in_this_method": false}, "notes_on_the_results": {"notes": ["The slab, or the cell that it's set against, may not have kept the crystal's state of spins and orbitals. So its figures are unreliable, and none is given as a value.", "The remaining notes are on the crystal's structure and ground state.", "Learned potentials relaxed some other structures of this formula and put them higher, and DFT didn't calculate them, so one may still be lower.", "The magnetic order is undecided, since the runs disagree on how the lowest states rank.", "In its magnetic order, a distortion strains the crystal by up to 0.3% and shifts atoms by up to 0.02 Å, which is averaged out in the structure that is given."], "on_the_method": {"known_error": "None applies, since it gives no value."}}, "run_times": {"this_property": ["The learned potential PET-OMat, first guess at the structure, which DFT may not use (10 atoms): 8 s on 4 vCPUs (AMD EPYC).", "The learned potential PET-OMat, screening and relaxations of candidate slabs, 3 runs (at most 96 atoms): from 40 s (1 face) to 3.3 min (7 faces) on 16 vCPUs (AMD EPYC), summing to 5.1 min.", "r²SCAN relaxation in a fixed cell, 4 runs (spin-polarised, cell with vacuum): from 46 s (20 atoms, 100 k-points, 5 steps) to 5.8 min (50 atoms, 28 k-points, 13 steps) on 16 vCPUs (AMD EPYC), summing to 11 min.", "r²SCAN relaxation in a fixed cell (20 atoms, 100 k-points, spin-polarised, cell with vacuum, 5 steps): 2.9 min on 4 vCPUs (Intel Xeon 6975P-C).", "r²SCAN single point, with its SCF unconverged (20 atoms, 225 k-points, spin-polarised, cell with vacuum): 32 min on 4 vCPUs (Intel Xeon 6975P-C).", "r²SCAN single point, 2 runs (spin-polarised): 7.4 min (10 atoms, 2,046 k-points) and 22 min (20 atoms, 225 k-points, cell with vacuum) on 16 vCPUs.", "r²SCAN single point, 2 runs (spin-polarised): 96 s (10 atoms, 2,025 k-points) and 3.6 min (20 atoms, 225 k-points, cell with vacuum) on 4 vCPUs (Intel Xeon).", "r²SCAN single point, 3 runs (spin-polarised): from 53 s (10 atoms, 2,200 k-points) to 5.3 min (40 atoms, 88 k-points, cell with vacuum) on 16 vCPUs, summing to 9.0 min.", "r²SCAN single point (50 atoms, 66 k-points, spin-polarised, cell with vacuum): 11 s on one H100 GPU.", "r²SCAN relaxation in a fixed cell (50 atoms, 28 k-points, spin-polarised, cell with vacuum, 7 steps): 11 min on 16 vCPUs (AMD EPYC).", "r²SCAN single point (50 atoms, 66 k-points, spin-polarised, cell with vacuum): 12 min on 16 vCPUs (AMD EPYC).", "Together these used 23 vCPU-hours and 11 s of an H100.", "These runs were for 6 cuts of its faces together."]}}